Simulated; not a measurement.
{"formula": "NaCu(SO4)2", "space_group": "C2/m", "property": "band gap", "method": {"name": "HSE06, without phonons or spin–orbit coupling", "program": "dft", "known_error": "In our tests on nine magnetic oxides of copper, HSE06's gap was always wider than the measured one, by 1.4 eV on average."}, "notes": ["Whether the gap is direct is judged in the zone of the magnetic cell, which is twice as large as the crystal's primitive cell and folds its bands.", "The remaining notes are on the crystal's structure and ground state.", "r²SCAN can choose the wrong magnetic order, or give one to a crystal that really has none."], "values": {"band_gap_eV": 1.74, "gap_type": "indirect", "least_direct_gap_eV": 1.78}, "structure": {"cell": {"a": 7.851, "b": 5.158, "c": 7.026, "beta": 92.77}, "sites": [["Na", "2a", 0, 0, 0], ["Cu", "2c", 0, 0, 0.5], ["S", "4i", 0.3647, 0, 0.7164], ["O", "4i", 0.246, 0, 0.5469], ["O", "4i", 0.2857, 0, 0.8977], ["O", "8j", 0.0238, 0.2644, 0.294]], "relaxed_in": "r²SCAN", "starting_structure": "a calculated one, made by putting other elements into a structure from the Materials Project or the Crystallography Open Database and relaxing it with the learned potential PET-OMat"}, "ground_state": {"method": "r²SCAN", "program": "dft", "energy_above_hull_meV_per_atom": 27, "band_gap_eV": 0.69, "magnetic_order": "antiferromagnetic"}, "run_times": {"this_property": ["HSE06 single point (24 atoms, 32 k-points, spin-polarised): 57 s on 16 vCPUs (Intel Xeon)."]}}